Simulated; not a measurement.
{"step": "PH* → H* + P*", "face": "CoSi₂(110)", "about": "Part of a network of reactions for the thermal atomic layer deposition of CoSi2 on itself. The slab was cut from the crystal at rev-vdW-DF2's lattice (a = 5.349 Å), and is 7.6 Å thick, with its lowest 60% of atoms held and Co and Si outermost. In rev-vdW-DF2 its surface energy is 16% above that of the lowest face that was tried, (111), at chemical potentials midway between those of the film's equilibria with its two neighbouring solids. In rev-vdW-DF2's tests of this slab with Cl, CO and an adatom, a finer k-mesh than the energies' moved an energy of adsorption by up to 0.03 eV (1.8%), a wider cell (where the site was the same) by 0.02 eV (1.3%), and more held layers by 0.03 eV (1.8%), where the percentages are of those energies' mean size.", "method": "Plane-wave PAW DFT in our DFT code. rev-vdW-DF2 made the structures and vibrations, from starts that learned potentials proposed, and r²SCAN+rVV10, optB88-vdW and RPBE are single points on those structures. optB88-vdW is close kin to rev-vdW-DF2, so their agreement shows little, and RPBE has no dispersion, so it binds large fragments too weakly. A star marks what is adsorbed. Each fragment is alone in its cell on a clean face, where a film that grows is crowded and rough. Energies are electronic, with no zero-point energy unless they say so. The slab is Co30Si60, with its lowest 54 atoms held, in a cell of 1.21 nm² by 22.5 Å, with a dipole correction. Its k-mesh is 2×2 shifted for structures and 3×3 shifted for energies, which are extrapolated from a Gaussian smearing of 0.2 eV. Each energy had a search for lower electronic states. rev-vdW-DF2's also tested for a magnet, and the other methods have spin only where it found one. Wavenumbers are with the slab held still, so by the reduced mass the stretch of a bond to one of its atoms is too low, by up to about half where that atom is much the lighter. Reactants and products are each at their lowest found, and apart, from runs that aren't among those timed here. Atoms count as bonded within 1.22 times the sum of their covalent radii plus 0.1 Å, and hollows of different stacking aren't told apart.", "search": "The learned potential PET-MAD began 18 scans and 40 guesses with the bonds half made, and refined the lowest, which it also tried at 24 other places. Another learned potential climbed from 32 copies of the lowest tops. DFT tried 2 of the lowest paths, and a lower one may exist. Moves between sites and conformers are taken to be faster than the step. One calculator jumped between all these structures, which is the likely cause of any warning on its trajectory's energy.", "known_errors": ["Against 15 barriers of small molecules on Ru, Rh, Ir and NiAl, derived from measurements (three are those of functionals that match molecular beams, one of them RPBE), the mean absolute error was 0.41 eV (46% of the mean size) in rev-vdW-DF2, 0.50 (55%) in r²SCAN+rVV10, 0.35 (39%) in optB88-vdW and 0.16 (18%) in RPBE. On average rev-vdW-DF2 put the 7 from the gas 0.56 eV (77%) too low, the 5 splittings on the surface 0.29 eV (31%) too low and the 3 recombinations 0.28 eV (22%) too high. In rev-vdW-DF2, 29 differences between them of over 0.2 eV (0.87 on average) were 58% off, and 86% had the right sign. So rev-vdW-DF2 missed our pass mark (0.2 eV and 25%, with differences under 50% off and 85% right in sign). RPBE met it. Trends between faces are barely tested. No measured case had a halogen, a precursor or a large ligand, or was on Mo or a silicide.", "A random 162 steps were searched again on PET-MAD alone, about three times as hard and from another seed. In rev-vdW-DF2 its top was over 0.1 eV lower (about 14% of a typical barrier) in 24, and that much higher in 11. Only 10 of the lower ones were converged saddles that lead to the products, and those were at most 0.5 eV lower.", "As a test of the program alone, VASP made r²SCAN+rVV10 single points on the same structures for 1099 steps of smaller fragments without spin. Its barriers differed from our DFT code's by a mean 0.004 eV (0.6% of their mean size), and by at most 0.03."], "outcome": "The top is a saddle that was converged on DFT's forces, with a negative curvature along its mode. DFT relaxations from its two sides gave the structures before and after it. Those could stop at 0.05 eV/Å, so either may be a shelf and no true minimum.", "top_above_the_reactants_eV": {"rev-vdW-DF2": 0.24, "r²SCAN+rVV10": 0.33, "optB88-vdW": 0.25, "RPBE": 0.24, "range": "0.09 eV, 34% of their mean size (0.09 eV without RPBE)"}, "reaction_energy_eV": {"rev-vdW-DF2": -0.41, "r²SCAN+rVV10": -0.58, "optB88-vdW": -0.39, "RPBE": -0.48, "range": "0.19 eV, 41% of their mean size (0.19 eV without RPBE)", "signs": "agree"}, "rates": {"about": "By transition-state theory, at kT/h over the highest in free energy of the top and the two sides, with no tunnelling, diffusion or count of equivalent paths. Where two fragments meet, a constant is per site, and is to be multiplied by both coverages. The adsorbate's atoms vibrate harmonically on a rigid slab, with imaginary modes and those under 50 cm⁻¹ raised to that, which understates the entropy of what is loosely bound.", "°C": [200, 300, 400], "forward": {"rev-vdW-DF2_zero_point_change_to_the_top_eV": -0.07, "rev-vdW-DF2_prefactor_over_the_top_at_300_°C_per_s": "1.7e+13", "log10_rate_constant_per_s": {"rev-vdW-DF2": [11.4, 11.8, 12.0], "r²SCAN+rVV10": [10.4, 11.0, 11.4], "optB88-vdW": [11.3, 11.7, 12.0], "RPBE": [11.4, 11.8, 12.1], "range": [1.0, 0.8, 0.7], "range_without_RPBE": [1.0, 0.8, 0.6]}}, "backward": {"rev-vdW-DF2_zero_point_change_to_the_top_eV": -0.07, "rev-vdW-DF2_prefactor_over_the_top_at_300_°C_per_s": "4.4e+13", "log10_rate_constant_per_s": {"rev-vdW-DF2": [7.3, 8.5, 9.3], "r²SCAN+rVV10": [4.5, 6.2, 7.3], "optB88-vdW": [7.4, 8.6, 9.4], "RPBE": [6.6, 7.9, 8.8], "range": [2.9, 2.4, 2.1], "range_without_RPBE": [2.9, 2.4, 2.1]}}}, "in_rev-vdW-DF2": {"apart": {"PH*": "P to 1 Co and 2 Si", "H*": "H to 1 Co and 1 Si", "P*": "P to 2 Co and 2 Si"}, "along_the_path": {"before": {"eV_against_the_top_on_the_structures_mesh": -0.22, "parting_P1–H2_Å": 1.52, "bonded": "P to 1 Co and 2 Si; H to 1 Co"}, "top": {"eV_against_the_top_on_the_structures_mesh": 0.0, "parting_P1–H2_Å": 2.18, "bonded": "P to 1 Co and 2 Si; H to 1 Co"}, "after": {"eV_against_the_top_on_the_structures_mesh": -0.21, "parting_P1–H2_Å": 2.94, "bonded": "P to 1 Co and 2 Si; H to 1 Co and 1 Si"}}, "at_the_top": {"bonds_to_the_slab_Å": {"P1–Co(s)": [2.25], "P1–Si(s)": [2.39, 2.4], "H2–Co(s)": [1.51]}, "bader_charge_e": -0.56, "bader_charges_e": {"P1": -0.44, "H2": -0.12}, "work_function_eV": {"clean": 5.09, "with_it": 5.13}, "d_band_centre_of_the_bonded_atoms_when_clean_eV": -1.17, "largest_move_of_a_slab_atom_Å": 0.16, "wavenumbers_cm-1": "439i 110 161 184 319 1833", "structure_Å": "P1 0.00 0.00 1.58; H2 2.09 0.62 1.52; Co(s) 1.58 0.57 0.09; Si(s) 0.75 -1.70 0.07; Si(s) -0.48 1.79 0.07"}}, "run_times": ["a search for a fragment's poses with the learned potential PET-MAD (92 atoms): 330 s on 16 vCPUs (Intel Xeon).", "a search for a step's saddles with the learned potential PET-MAD (92 atoms): 2,085 s on 16 vCPUs (Intel Xeon).", "rev-vdW-DF2 search for a saddle and its ends in our DFT code, with the learned potential PET-MAD choosing the steps (92 atoms): 782 s on 16 vCPUs (Intel Xeon).", "rev-vdW-DF2 relaxation of a slab in our DFT code (90 atoms): 25 s on 16 vCPUs (AMD EPYC).", "rev-vdW-DF2 single point on a slab in our DFT code, with a search for lower electronic states, 3 runs (90 to 92 atoms): 28 to 339 s each on 16 vCPUs (AMD EPYC, Intel Xeon).", "r²SCAN+rVV10 single point on a slab in our DFT code, with a search for lower electronic states, 2 runs (90 to 92 atoms): 164 to 234 s each on 16 vCPUs (AMD EPYC, Intel Xeon).", "optB88-vdW single point on a slab in our DFT code, with a search for lower electronic states, 2 runs (90 to 92 atoms): 46 to 84 s each on 16 vCPUs (Intel Xeon).", "RPBE single point on a slab in our DFT code, with a search for lower electronic states, 2 runs (90 to 92 atoms): 50 to 116 s each on 16 vCPUs (Intel Xeon).", "searches for saddles and their ends with a learned potential, and not DFT (92 atoms): 20 s on one shared H100.", "rev-vdW-DF2 force constants of an adsorbate by finite differences in our DFT code (92 atoms): 187 s on 16 vCPUs (Intel Xeon)."]}